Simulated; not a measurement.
{"formula": "KNiF3", "space_group": "Pm-3m", "property": "orbital make-up of the electronic states", "method": {"name": "r²SCAN+U (U = 2.4 eV on Ni), with Löwdin's projections of the states", "program": "our DFT code", "known_error": "In our tests on eleven compounds of Cr to Ni, VASP's U, which acts on other orbitals than our DFT code's, gave the d states 1 to 9 points more of the valence edge, in one made the lowest empty state another band's, and moved the d states' centre up by up to 0.4 eV and the anion's p down by up to 0.6 in the five where those were compared, while another choice of orbitals often changes a share by 10 to 60% of itself."}, "notes": ["Our DFT code projects the states on free atoms' orbitals, made orthogonal by Löwdin's method, and our own script averages over energy, so counts and shares are approximate.", "A shell's centre is the mean energy of the middle 80% of its filled states, over all its element's atoms, and its marks are the means around their 10% and 90% points. Its count includes its share of the bonds, so a formally empty shell has one too.", "What a shell has below the lowest energy that is counted, as in the 2s bands of N, O and F, is left out, so its count can be short.", "Energies are from the valence-band top, and states are counted down to −12 eV, or −17 for K 3p. A shell may have gaps between its marks, so its centre is a mean and needn't be a level. Weight in a distant band can pull a mark far out, and the centre too.", "The U lowers the filled states of the shell that it acts on and raises the empty ones, so these figures depend on its size.", "The shares of the highest filled and the lowest empty state are means over any states that are degenerate with them. Those within 0.3 eV can differ, since a flatter band nearby can outweigh that state.", "The rest of the states lies in shells that aren't named, such as most elements' outer s, or in no orbital, as between the atoms. Most metals' empty p shells aren't projected on, so their neighbours' counts and shares take in part of that weight.", "The remaining notes are on the crystal's structure and ground state.", "In our tests on five chlorides and bromides, the gap in r²SCAN with a U was up to 1.5 eV too narrow. We have tested no fluoride, whose gap may be several eV too narrow.", "r²SCAN+U can choose the wrong magnetic order, or give one to a crystal that really has none."], "caution": "The crystal's structure or ground state is in some doubt; see the notes after the results.", "structure": {"cell": {"a": 4.016}, "sites": [["K", "1a", 0, 0, 0], ["Ni", "1b", 0.5, 0.5, 0.5], ["F", "3c", 0, 0.5, 0.5]], "relaxed_in": "r²SCAN+U (U = 2.4 eV on Ni)", "starting_structure": "a measured one from the Crystallography Open Database"}, "values": {"filled_shells": {"K 3p": {"electrons_per_atom": 6.0, "centre_eV": -10.35, "lower_mark_eV": -10.4, "upper_mark_eV": -10.3}, "Ni 3d": {"electrons_per_atom": 8.1, "centre_eV": -1.42, "lower_mark_eV": -4.3, "upper_mark_eV": -0.1}, "F 2p": {"electrons_per_atom": 5.8, "centre_eV": -2.49, "lower_mark_eV": -4.4, "upper_mark_eV": -0.7}}, "shares_within_0.3_eV_of_the_valence_band_top_percent": {"Ni 3d": 76, "F 2p": 23, "the rest": 1}, "shares_within_0.3_eV_of_the_conduction_band_bottom_percent": {"Ni 3d": 88, "F 2p": 6, "the rest": 6}, "shares_of_the_highest_filled_state_percent": {"Ni 3d": 73, "F 2p": 27}, "shares_of_the_lowest_empty_state_percent": {"Ni 3d": 87, "F 2p": 3, "the rest": 10}}, "ground_state": {"method": "r²SCAN+U", "program": "our DFT code", "energy_above_hull_meV_per_atom": 0, "magnetic_order": "antiferromagnetic"}, "notes_on_the_results": {"notes": ["The highest energy at which K 3p holds most of the states is −10.22 eV, and the next band begins 4.65 eV above that.", "The remaining notes are on the crystal's structure and ground state.", "Learned potentials relaxed some other structures of this formula and put them higher, and DFT didn't calculate them, so one may still be lower."]}, "run_times": {"this_property": ["Our DFT code, r²SCAN+U single point with density of states (10 atoms, 6×6×6 k-mesh, 12×12×12 k-mesh for the density of states, spin-polarised): 9 s on 16 vCPUs (AMD EPYC)."]}}